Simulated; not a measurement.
{"formula": "NpOI", "space_group": "P4/nmm", "property": "band gap", "method": {"name": "HSE06, without phonons or spin–orbit coupling", "program": "dft", "known_error": "We have no test on such magnets, and in our tests on four magnetic dioxides of actinides HSE06 missed the measured gap by 0.3 eV on average."}, "notes": ["Whether the gap is direct is judged in the zone of the magnetic cell, which is twice as large as the crystal's primitive cell and folds its bands.", "Spin–orbit coupling, which is left out, splits a partly filled f shell, and may change this gap markedly.", "The remaining notes are on the crystal's structure and ground state.", "A partly filled 5f shell has several states in r²SCAN, and a calculation can end in one that is up to 0.1 eV per atom above the lowest, with another gap and another ranking of the magnetic orders.", "The ground state's moments on neptunium are the spins alone, without the orbital moments that spin–orbit coupling brings. The real moments on neptunium, and their order, may be quite different, or they may vanish.", "r²SCAN puts the filled 5f levels of neptunium too high and the empty ones too low, so the real gap may be much wider than r²SCAN's, as it was by 1.5 to 2 eV in our tests of three dioxides.", "r²SCAN+rVV10 can choose the wrong magnetic order, or give one to a crystal that really has none."], "caution": "The crystal's structure or ground state is in some doubt; see the notes after the results.", "structure": {"origin_choice": 2, "cell": {"a": 4.08, "c": 8.918}, "sites": [["Np", "2c", 0.25, 0.25, 0.127], ["O", "2a", 0.75, 0.25, 0], ["I", "2c", 0.25, 0.25, 0.6717]], "relaxed_in": "r²SCAN+rVV10", "starting_structure": "a measured one from the Crystallography Open Database"}, "values": {"band_gap_eV": 2.82, "gap_type": "indirect", "least_direct_gap_eV": 2.94, "band_gap_with_spin_orbit_eV": null}, "ground_state": {"method": "r²SCAN+rVV10", "program": "dft", "energy_above_hull_meV_per_atom": 0, "band_gap_eV": 1.35, "band_gap_with_spin_orbit_eV": 1.25, "magnetic_order": "antiferromagnetic", "kind_of_order_is_decided_in_this_method": false}, "notes_on_the_results": {"notes": ["HSE06 with spin–orbit coupling isn't set up here for magnets. The change that the coupling makes in r²SCAN+rVV10 would leave a gap of 2.72 eV, but what it does to this partly filled shell there needn't hold in HSE06.", "The remaining notes are on the crystal's structure and ground state.", "The magnetic order is undecided, since the states that were compared may fill their orbitals differently.", "In rougher runs, whose k-points may differ, another magnetic order has nearly the lowest one's energy, and a gap in r²SCAN+rVV10 that is about 0.3 eV narrower. Relaxing the crystal in its magnetic order failed or led to another order, so its structure is not its own minimum.", "An earlier run with moments ended about 11 meV per atom below the ground state that is given, in a state of the electrons that the final runs didn't find again. So the crystal's energy is probably too high by about that, and the differences between its magnetic orders are in doubt."]}, "run_times": {"this_property": ["HSE06 single point with band energies, 2 runs (12 atoms, 45 k-points, bands at 10 k-points, spin-polarised): 14 to 31 min each on 16 vCPUs (AMD EPYC).", "PBEsol+U single point, 2 runs (12 atoms, 8 k-points, spin-polarised): 12 to 26 s each on 4 vCPUs (AMD EPYC).", "PBEsol+U search for the lowest filling of the orbitals (12 atoms, 8 k-points, spin-polarised, light settings): 3.5 min on 4 vCPUs (AMD EPYC).", "Together these used 12 vCPU-hours."]}}